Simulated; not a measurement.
{"formula": "InAl4Sb5", "space_group": "Imm2", "property": "point defect", "of": {"defect": "Al on In's site"}, "method": {"name": "r²SCAN+rVV10 supercell at one k-point, searched from several starting structures in PBEsol, corrected for its size, and set against HSE06's band edges", "program": "VASP 6.6.1, with our DFT code for the band edges and the permittivity, and pydefect 0.10.1 for the correction", "known_error": "This sort of defect wasn't checked systematically, but donors' levels deeper than 0.1 eV were 0.4 eV from measured ones on average, and anion vacancies' 0.6 eV; formation energies were 0.5 eV off for Schottky and Frenkel pairs, nearly all in halides, and a like calculation of neutral oxygen vacancies was 0.8 eV off."}, "notes": ["Charges from +2 to −2 were calculated, in a supercell of 50 atoms whose images lie 10.8 Å apart. There, at one mean-value k-point, away from Γ, VASP relaxed 13 defect structures with PBEsol, and then, with r²SCAN+rVV10, the best at each charge that the defect held. A relaxation stops, often at its first step in the second functional, once it is predicted to gain under 4 meV more in the first or 8 meV in the second, and that gain is counted. One that runs out of steps may have up to 50 meV left. The size correction (after Kumagai and Oba) uses a static permittivity of 12.3.", "An electron that might trap itself beside it wasn't sought. Only the nearest neighbours are listed, so longer bonds may be left out.", "The remaining notes are on the crystal's structure and ground state.", "The gap in r²SCAN+rVV10 is typically 20 to 30% too narrow, by our tests.", "With spin–orbit coupling a gap in r²SCAN+rVV10 is usually too narrow, so it needn't be nearer the real one than the gap without."], "structure": {"cell": {"a": 4.401, "b": 22.021, "c": 6.23}, "sites": [["In", "2a", 0, 0, 0], ["Al", "4d", 0, 0.2021, 0.0005], ["Al", "4d", 0, 0.3975, 0.9989], ["Sb", "2b", 0, 0.5, 0.2244], ["Sb", "4d", 0, 0.1053, 0.2564], ["Sb", "4d", 0, 0.3, 0.2548]], "relaxed_in": "r²SCAN+rVV10", "starting_structure": "a calculated one, made by putting other elements into a structure from the Materials Project or the Crystallography Open Database and relaxing it with the learned potential PET-OMat"}, "values": {"host_band_gap_eV": 1.6, "stable_charges": [0], "transition_levels": [], "formation_energy_with_fermi_level_at_valence_band_top_eV": {"0": 0.0}, "formation_energy_with_fermi_level_in_mid_gap_eV": 0.0, "growth_for_these_energies": {"favours_the_defect": "most", "chemical_potentials_from_elements_at_0_K_eV": {"Al": -0.47, "In": -0.41}, "in_equilibrium_with": ["solid AlSb from the Materials Project"]}}, "ground_state": {"method": "r²SCAN+rVV10", "program": "our DFT code", "energy_above_hull_meV_per_atom": 3, "magnetic_order": "none"}, "notes_on_the_results": {"notes": ["Aligned by the mean electrostatic potential, HSE06's valence-band top lies 0.18 eV below r²SCAN+rVV10's, and its conduction-band bottom 0.15 eV above r²SCAN+rVV10's, whose gap is 1.27 eV with the supercell's settings. These values leave out spin–orbit coupling, which narrows the ground state's gap by 0.18 eV. Unless it is said below, a deep level stays put while those edges move, so its depth changes by that edge's shift.", "The defect is neutral at every Fermi level, with no level in the gap.", "At a charge of 0, it has 4 Sb at 2.66 to 2.69 Å, where In had 4 Sb at 2.80 Å.", "These energies put the crystal 3 meV per atom above its competing phases of other formulas, which is within the functional's error, so it is taken as level with them, which narrows the chemical potentials' range or fixes them."]}, "run_times": {"this_property": ["Our DFT code, r²SCAN single point, 2 runs (10 atoms): 10 s (25 k-points) and 25 s (120 k-points) on 4 vCPUs (Intel Xeon).", "Our DFT code, r²SCAN single point with band energies, 5 runs (10 atoms): from 6 s (25 k-points, bands at 7 k-points) to 62 s (25 k-points, bands at 63 k-points) on 4 vCPUs, summing to 1.8 min.", "Our DFT code, HSE06 single point with band energies (10 atoms, 64 k-points, bands at 3 k-points): 3.0 min on 16 vCPUs (AMD EPYC).", "Our DFT code, r²SCAN DFPT Γ-point phonons, permittivity and Born charges with their ground state (10 atoms, 80 k-points, 280-point k-mesh for the density and further k-points of its own for the field's response): 2.2 min on 16 vCPUs (AMD EPYC).", "pydefect, finite-size charge corrections, 12 runs: 2 to 3 s each on 4 vCPUs (AMD EPYC), summing to 29 s.", "Its runs, timed or not, include those on the perfect crystal, and any on an element, but not those behind its hull of competing phases."]}}